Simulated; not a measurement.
{"formula": "WMoS4", "space_group": "P-6m2", "property": "Pockels effect", "method": {"name": "r²SCAN perturbation theory for χ⁽²⁾, the Raman tensors and the Born charges, and r²SCAN+rVV10 finite displacements for the vibrations at Γ, in a clamped cell at 0 K and at low optical frequency", "program": "Our DFT code, with our own scripts for combining those by Veithen, Gonze and Ghosez's formula", "known_error": "In our tests on three crystals whose gaps in r²SCAN are under 1.5 eV, CdSe's r was 0.9 times the measured one, GaAs's 1.4 times, and CuCl's had the wrong sign."}, "notes": ["r is in Voigt's notation, with x along a and z along c. Symmetry gives the entries that aren't listed, and all change sign in the inverted crystal.", "Each largest value is over all polarisations of the light and directions of the field. The field's sense, which isn't given, is the one that makes r positive, and its parts' signs follow that.", "A field E changes the refractive index n by −n³rE/2.", "The values leave out spin–orbit coupling."], "caution": "The crystal's structure or ground state is in some doubt; see the notes after the results.", "values": {"largest_r_pm_per_V": 0.18, "largest_n3r_pm_per_V": 9.13, "largest_n3r_over_the_permittivity_along_the_field_pm_per_V": 0.66, "of_the_largest_r": {"light_polarised": "along a", "field": "at θ = 90° from z and φ = 90° from x", "electrons_part_pm_per_V": 0.21, "ions_part_pm_per_V": -0.03, "clamped_permittivity_along_the_field": 14.1, "vibrations_that_give_most": [{"frequency_cm-1": 384, "part_pm_per_V": -0.06, "kinetic_energy": "60% on S and 40% on Mo"}, {"frequency_cm-1": 356, "part_pm_per_V": 0.03, "kinetic_energy": "74% on S and 26% on W"}]}, "of_the_largest_n3r_over_the_permittivity": {"light_polarised": "along a", "field": "at θ = 55° from z and φ = 90° from x", "refractive_index": 3.731, "r_pm_per_V": 0.14, "electrons_part_pm_per_V": 0.17, "ions_part_pm_per_V": -0.03, "clamped_permittivity_along_the_field": 11.2, "vibrations_that_give_most": [{"frequency_cm-1": 384, "part_pm_per_V": -0.05, "kinetic_energy": "60% on S and 40% on Mo"}, {"frequency_cm-1": 356, "part_pm_per_V": 0.02, "kinetic_energy": "74% on S and 26% on W"}]}, "r_pm_per_V": {"r22": 0.18}, "electrons_parts_pm_per_V": {"r22": 0.21}, "ions_parts_pm_per_V": {"r22": -0.03}, "refractive_indices_for_light_polarised": {"across c": 3.731, "along c": 2.367}}, "structure": {"cell": {"a": 3.171, "c": 12.464}, "sites": [["W", "1a", 0, 0, 0], ["Mo", "1d", "1/3", "2/3", 0.5], ["S", "2g", 0, 0, 0.3751], ["S", "2h", "1/3", "2/3", 0.1253]], "relaxed_in": "r²SCAN+rVV10", "starting_structure": "a calculated one from the Alexandria database"}, "ground_state": {"method": "r²SCAN+rVV10", "program": "our DFT code", "energy_above_hull_meV_per_atom": 0, "magnetic_order": "none"}, "repeats": [{"of": "the Pockels tensor", "report": ["Pockels effect: not repeated. The semilocal gap is under 1.8 eV, which is too narrow for the k-points that we allow in ABINIT."]}], "notes_on_the_results": {"notes": ["The electrons' response keeps r²SCAN's own gap, which is about 1.2 eV on its k-mesh, though a mesh can miss the band edges. The cell is clamped, as above its acoustic resonances, so the part that a piezoelectric strain adds is left out.", "The product n³r is largest for about the same light and field as r.", "The remaining notes are on the crystal's structure and ground state.", "The crystal's relaxation began in space group P3m1 with 6 atoms in the primitive cell, and ended within 0.03 Å of the higher symmetry of space group P-6m2.", "At its size, the gap in r²SCAN+rVV10 is typically 20 to 40% too narrow, by our tests, and can be under half the real one."]}, "run_times": {"this_property": ["Our DFT code, r²SCAN DFPT Raman tensors and χ⁽²⁾ with their ground state (6 atoms, 98 k-points, 432-point k-mesh for the density and further k-points of its own for the field's response): 37 s on 16 vCPUs (AMD EPYC).", "Our DFT code, r²SCAN+rVV10 finite-difference Γ-point phonons with their ground state (6 atoms, 225 k-points): 67 s on 16 vCPUs (AMD EPYC).", "Our DFT code, r²SCAN DFPT permittivity and Born charges with their ground state (6 atoms, 225 k-points, 4,704-point non-uniform k-mesh for the field's response in a reduced basis): 8.3 min on 16 vCPUs (AMD EPYC).", "Together these used 2.7 vCPU-hours."]}}